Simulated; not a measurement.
{"material": "amorphous Ti₅₁Nb₃₉Si₁₀ oxide", "family": "optical oxide films and glasses", "design": {"base": "Ti", "second": "Si", "second_percent": 10, "third": "Nb", "third_percent": 39, "fourth": null, "fourth_percent": 0}, "nominal_atomic_percent": {"Nb": 12.21, "O": 68.7, "Si": 3.13, "Ti": 15.96}, "method": "One cell of this glass, which learned potentials quenched from the melt and DFT then relaxed. One cell's values scatter about the glass's. Springs kept the hot anions from pairing. So fast a quench leaves more disorder than a real glass has, and the composition may really crystallise or unmix. VASP then calculated the cells in r²SCAN+rVV10 at one k-point, without spin. A cell counts as relaxed if no force is over 0.15 eV/Å. A learned potential proposes how the ions follow a strain or a field, and directions in which it slides are pinned. That can leave one cell's modulus a fifth too high. The moduli are Voigt's averages, an upper bound. Neighbours are counted within 1.32 times the cation's usual distance to its three nearest anions, and their means are over the cations. The mean bond length averages each kind of bond's median. The formation energy is from the elements' crystals and molecules, whose runs had their own cutoff and k-meshes, with no correction. The electrons' responses are plain r²SCAN's. The spectrum is of independent electrons on a finer mesh, with the empty bands raised by HSE06's shift. Tauc's line is fitted where α is 30,000 to 200,000 per cm, and no gap is given where it ends well below the cells' lowest transitions. The index is at 633 nm, from ε∞ in a finite field, with that spectrum's dispersion.", "check_against_measurements": {"summary": "Against measurements on dense films and bulk glasses of oxides and oxynitrides, this method's mean error, and its root-mean-square error in a change, were: density 1% low and 5% (45 cases); Young's modulus 18% low and 21% (29 cases); index 1% high and 3% (34 cases); dielectric constant κ 3% low and 37% (76 cases); Tauc gap 13% low and 23% (31 cases, and 1 with no value). Over amorphous materials of all sorts, they were 1% high and 2% for 50 bond lengths, and 1% high and 13% for 53 coordination numbers. No formation energy or thermal conductivity was compared.", "properties": {"density": {"bar": "met", "least_change_taken_as_resolved": "12%"}, "Young's modulus": {"bar": "missed, with an error in a change of 21% (23% among films), against a bar of 11% and 64% for predicting no change", "least_change_taken_as_resolved": "26%"}, "refractive index": {"bar": "missed, with an error in a change of 4.1% among films, against a bar of 3.5% and 19% for predicting no change", "least_change_taken_as_resolved": "7%"}, "dielectric constant κ": {"bar": "missed, with an error in a change of 37% (45% among films), against a bar of 15% and 90% for predicting no change", "least_change_taken_as_resolved": "57%"}, "Tauc gap": {"bar": "missed, with an error in a change of 23%, against a bar of 9% and 39% for predicting no change", "least_change_taken_as_resolved": "26%"}, "mean bond length": {"bar": "missed, with an error in a change of 2.7% among films, against a bar of 2% and 22% for predicting no change", "least_change_taken_as_resolved": "4%"}, "mean coordination number": {"bar": "missed, with an error in a change of 13% (15% among films), against a bar of 10% and 69% for predicting no change", "least_change_taken_as_resolved": "17%"}}}, "atoms_in_the_cell": {"Nb": 12, "O": 66, "Si": 3, "Ti": 15}, "density_g_per_cm3": 4.093, "youngs_modulus_gpa": 86.296, "mean_coordination": 5.367, "mean_bond_length_angstrom": 1.901, "formation_energy_ev_per_atom": -3.054, "static_dielectric_constant": 24.922, "refractive_index": 2.261, "tauc_gap_ev": 4.066, "bulk_modulus_gpa": 60.336, "shear_modulus_gpa": 34.2, "electronic_dielectric_constant": 4.832, "hse06_gap_between_levels_at_gamma_ev": 3.983, "failures": [], "structure_from_the_learned_potential": {"cubic_cell_side_angstrom": 10.63, "positions_angstrom": {"Nb": [[7.954, 6.015, 3.805], [9.202, 7.418, 8.065], [3.943, 0.655, 3.49], [0.63, 10.526, 4.571], [6.254, 2.49, 9.908], [2.947, 9.285, 8.616], [0.902, 4.382, 6.886], [0.279, 4.554, 10.151], [9.263, 9.588, 10.314], [5.159, 10.218, 0.649], [9.459, 3.142, 4.014], [1.484, 7.381, 5.795]], "O": [[9.146, 6.184, 2.229], [1.716, 2.742, 7.5], [8.107, 8.702, 9.162], [6.942, 5.918, 10.563], [6.281, 0.611, 10.037], [2.768, 1.959, 2.789], [0.262, 3.653, 5.29], [3.529, 3.11, 5.289], [5.259, 3.86, 3.372], [4.282, 9.689, 2.466], [2.558, 8.161, 7.157], [4.528, 1.62, 7.512], [1.452, 1.108, 5.62], [2.187, 10.066, 3.62], [5.2, 1.277, 1.757], [5.232, 6.856, 7.134], [10.175, 9.527, 3.024], [5.913, 9.263, 5.611], [6.653, 7.134, 4.718], [2.033, 0.221, 8.177], [5.573, 1.398, 4.14], [9.929, 4.132, 7.825], [0.905, 5.851, 0.83], [2.473, 7.919, 9.821], [7.966, 1.803, 3.21], [3.391, 7.899, 4.74], [8.508, 8.363, 6.616], [0.04, 6.63, 6.832], [2.094, 5.581, 5.957], [8.664, 4.925, 5.191], [6.547, 6.037, 2.357], [1.437, 8.23, 1.606], [2.798, 4.7, 3.284], [8.093, 5.908, 7.832], [7.401, 9.564, 3.313], [0.493, 9.073, 5.73], [4.288, 5.741, 10.494], [3.624, 10.25, 10.396], [8.809, 10.541, 5.213], [3.858, 0.318, 5.487], [8.003, 4.112, 3.009], [0.38, 2.665, 9.736], [4.716, 9.568, 8.034], [9.054, 7.587, 4.177], [6.352, 4.367, 6.568], [8.524, 2.512, 5.833], [7.375, 3.144, 8.614], [1.707, 4.995, 8.805], [1.165, 7.267, 3.813], [0.121, 3.626, 2.668], [9.694, 0.938, 7.548], [4.009, 7.117, 2.127], [9.195, 4.17, 0.205], [0.005, 8.528, 9.014], [8.399, 10.597, 1.056], [5.812, 8.475, 0.518], [7.088, 0.606, 7.055], [4.534, 5.507, 5.246], [10.603, 0.216, 10.011], [9.815, 8.185, 0.795], [6.785, 3.255, 0.932], [2.192, 3.783, 0.467], [10.162, 6.243, 9.497], [4.512, 2.996, 9.894], [10.224, 1.341, 3.688], [4.07, 4.596, 7.878]], "Si": [[5.052, 5.258, 6.831], [4.001, 4.301, 4.281], [8.527, 0.99, 6.43]], "Ti": [[0.494, 1.304, 8.625], [3.036, 1.836, 6.477], [6.293, 2.493, 2.791], [8.081, 4.224, 7.13], [1.907, 3.525, 2.236], [7.87, 4.98, 1.097], [0.819, 7.45, 10.493], [3.41, 4.507, 9.618], [5.485, 6.693, 0.941], [10.367, 7.696, 2.642], [5.029, 7.624, 5.509], [2.823, 8.177, 2.84], [5.345, 0.15, 6.8], [7.729, 8.842, 5.031], [8.672, 0.087, 2.88]]}}, "structure_relaxed_by_dft": {"cubic_cell_side_angstrom": 10.644, "positions_angstrom": {"Nb": [[7.968, 6.029, 3.807], [9.224, 7.411, 8.077], [3.918, 0.642, 3.501], [0.606, 10.539, 4.591], [6.27, 2.496, 9.911], [2.949, 9.299, 8.623], [0.902, 4.402, 6.9], [0.281, 4.57, 10.185], [9.309, 9.617, 10.303], [5.162, 10.224, 0.656], [9.483, 3.151, 4.022], [1.485, 7.392, 5.793]], "O": [[9.162, 6.21, 2.226], [1.724, 2.754, 7.51], [8.145, 8.692, 9.175], [6.919, 5.901, 10.573], [6.291, 0.621, 10.073], [2.754, 1.961, 2.803], [0.254, 3.653, 5.3], [3.521, 3.101, 5.294], [5.263, 3.858, 3.377], [4.274, 9.689, 2.474], [2.548, 8.175, 7.162], [4.536, 1.614, 7.515], [1.437, 1.097, 5.647], [2.178, 10.081, 3.638], [5.183, 1.257, 1.785], [5.252, 6.876, 7.13], [10.185, 9.545, 3.032], [5.926, 9.276, 5.604], [6.663, 7.147, 4.72], [2.056, 0.237, 8.18], [5.56, 1.389, 4.167], [9.928, 4.122, 7.811], [0.904, 5.868, 0.85], [2.497, 7.922, 9.835], [7.97, 1.813, 3.227], [3.388, 7.908, 4.747], [8.523, 8.355, 6.616], [0.049, 6.621, 6.849], [2.088, 5.585, 5.941], [8.679, 4.942, 5.196], [6.557, 6.045, 2.358], [1.443, 8.251, 1.605], [2.803, 4.707, 3.284], [8.104, 5.915, 7.847], [7.428, 9.603, 3.319], [0.48, 9.07, 5.734], [4.27, 5.742, 10.519], [3.63, 10.253, 10.407], [8.866, 10.558, 5.235], [3.848, 0.3, 5.499], [8.051, 4.136, 3.003], [0.4, 2.688, 9.751], [4.716, 9.58, 8.043], [9.054, 7.607, 4.171], [6.359, 4.379, 6.572], [8.539, 2.508, 5.839], [7.404, 3.141, 8.62], [1.689, 5.002, 8.813], [1.16, 7.269, 3.807], [0.124, 3.648, 2.671], [9.703, 0.935, 7.583], [4.019, 7.127, 2.137], [9.208, 4.193, 0.217], [0.026, 8.554, 9.034], [8.446, 10.622, 1.037], [5.823, 8.481, 0.532], [7.097, 0.602, 7.055], [4.527, 5.506, 5.257], [0.017, 0.232, 10.033], [9.838, 8.219, 0.791], [6.791, 3.239, 0.935], [2.188, 3.8, 0.471], [10.175, 6.261, 9.517], [4.519, 2.999, 9.898], [10.245, 1.35, 3.68], [4.061, 4.627, 7.881]], "Si": [[5.059, 5.274, 6.837], [4.002, 4.295, 4.29], [8.544, 0.989, 6.447]], "Ti": [[0.507, 1.32, 8.639], [3.03, 1.829, 6.491], [6.28, 2.465, 2.816], [8.096, 4.227, 7.13], [1.909, 3.534, 2.24], [7.86, 4.97, 1.095], [0.841, 7.468, 10.509], [3.412, 4.505, 9.628], [5.481, 6.702, 0.949], [10.373, 7.709, 2.633], [5.04, 7.643, 5.504], [2.825, 8.19, 2.852], [5.349, 0.145, 6.798], [7.754, 8.861, 5.042], [8.697, 0.104, 2.858]]}}, "run_times": ["melt and quench on the learned potential PET-MAD-S 1.6 (with VASP's single points, to correct its pressure), 6 runs (96 to 99 atoms): 4,321 to 8,612 s each on 4 vCPUs (AMD EPYC, Intel Xeon).", "r²SCAN+rVV10 relaxation in VASP, 6 runs (96 to 99 atoms): 381 to 1,239 s each on 16 vCPUs (AMD EPYC, Intel Xeon).", "r²SCAN response to a field in VASP, 4 runs (96 to 99 atoms): 1,202 to 3,425 s each on 16 vCPUs (AMD EPYC, Intel Xeon).", "r²SCAN+rVV10 force constants in VASP, 4 runs (96 to 99 atoms): 835 to 1,593 s each on 16 vCPUs (AMD EPYC, Intel Xeon).", "r²SCAN+rVV10 elastic constants in VASP, 6 runs (96 to 99 atoms): 933 to 2,121 s each on 16 vCPUs (AMD EPYC, Intel Xeon).", "HSE06 levels in VASP, 4 runs (96 to 99 atoms): 212 to 252 s each on 16 vCPUs (AMD EPYC, Intel Xeon).", "r²SCAN optical spectrum in VASP, 4 runs (96 to 99 atoms): 545 to 1,225 s each on 16 vCPUs (AMD EPYC, Intel Xeon).", "r²SCAN response to a field in VASP (again, by damped steps, as the Born charges had missed their sum rule) (99 atoms): 2,941 s on 16 vCPUs (Intel Xeon)."]}